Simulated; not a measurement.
{"formula": "Y2Ge", "space_group": "Cmcm", "property": "electric field gradients and quadrupole couplings", "method": {"name": "r²SCAN", "program": "dft", "known_error": "In our tests on 74 crystals, 83 quadrupole couplings of various elements lay typically 10% from the measured ones, and within 25% four times in five, though small ones can be far off."}, "notes": ["The gradients are for atoms at rest. Vzz is the tensor's principal value of largest size. A coupling is the size of eQVzz/h, for the isotope's tabulated quadrupole moment Q (Stone, IAEA, INDC(NDS)-0833, 2021). A site's number counts its element's sites in the structure's order."], "caution": "Some of these results are doubtful; see the notes after them.", "structure": {"cell": {"a": 4.193, "b": 11.775, "c": 6.462}, "sites": [["Y", "4a", 0, 0, 0], ["Y", "4c", 0, 0.2901, 0.25], ["Ge", "4c", 0, 0.6147, 0.25]], "relaxed_in": "r²SCAN", "starting_structure": "a calculated one from the Open Quantum Materials Database"}, "values": {"sites": {"Y1": {"Vzz_1e21_V_per_m2": 7.17, "asymmetry": 0.43}, "Y2": {"Vzz_1e21_V_per_m2": 6.01, "asymmetry": 0.12}, "Ge": {"Vzz_1e21_V_per_m2": -8.44, "asymmetry": 0.35, "Vzz_axis": "along a", "isotope": "73Ge", "quadrupole_coupling_size_MHz": 40.0, "highest_NQR_line_MHz": 6.6}}}, "ground_state": {"method": "r²SCAN", "program": "dft", "energy_above_hull_meV_per_atom": 77, "magnetic_order": "none"}, "notes_on_the_results": {"notes": ["By Löwdin's projections, Ge's p orbital along the axis of Vzz holds 1.16 electrons, and the two across it 1.11 each on average. These counts move charge from anions to cations, so they compare only between sites with like neighbours, and to about 0.03 electron. In our tests an imbalance of under 0.2 electron followed the gradient poorly.", "At Y1 and Y2, a coarser mesh of k-points may change the gradient by up to a quarter, or by 0.04 × 10²¹ V/m² where it is small.", "The remaining notes are on the crystal's structure and ground state.", "The crystal's relaxation began in space group Pnma with 12 atoms in the primitive cell, and ended within 0.03 Å of the higher symmetry of space group Cmcm.", "Started from a learned potential's guess instead, DFT relaxes the crystal into another form, with space group Pnma and 25.98 Å³ per atom, which is 16 meV per atom lower, and which the energy above the hull doesn't count."]}, "run_times": {"this_property": ["r²SCAN single point with electric field gradients, 2 runs (6 atoms): 6 s (1,280 k-points) and 14 s (2,640 k-points) on 16 vCPUs (AMD EPYC).", "r²SCAN single point (6 atoms, 600 k-points): 18 s on 4 vCPUs (AMD EPYC).", "Together these used 6.5 vCPU-minutes."]}}